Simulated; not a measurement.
{"formula": "In4Se3S", "space_group": "P6_3mc", "property": "core-level shift in X-ray photoemission", "of": {"line": "S 2p", "reference": "2H-TaS₂, in space group 194"}, "method": {"name": "r²SCAN without spin–orbit coupling, with a core electron taken out of one atom in a supercell of 144 atoms, and the valence electrons relaxed (ΔSCF). Our own script subtracts the reference crystal's result", "program": "VASP 6.6.1, with our DFT code and pydefect 0.10.1 for a charged supercell's images", "known_error": "In our tests on 31 lines of mostly covalent crystals with a gap and no oxygen or halogen, it missed the measured shifts by 0.3 eV on average, usually too high, and by about 0.9 in diamond, AlN and ZnS, while in ionic oxides most shifts were about 1 eV too high."}, "notes": ["The hole leaves the supercell charged. The screening part includes a correction of +0.06 eV for its periodic images, with the electrons' permittivity of 6.6 to 7.1 that our DFT code gives in r²SCAN.", "Counted from the valence band's top, as the known error's measurements of such crystals are too, a shift tells as much of that top as of the atom's charge. Counted from the Fermi level, as most spectra are, the line would lie higher by up to that top's real distance from the conduction band. The top is r²SCAN's, whose error differs between kinds of state, so a small shift between two crystals with unlike tops may be the functional's.", "A positive shift is a higher binding energy than the reference's. The initial-state part is from the level's depth in the ground state, and the screening part is positive where the hole is screened less well than in the reference. Satellites, vibrations and surfaces are left out.", "The level's depth is from the crystal's own cell, and the screening part from two runs of the supercell with the same settings, with the hole and without. There the hole's atom is a species of its own, and the others may have softer PAW files.", "The reference was calculated at its measured structure."], "caution": "The crystal's structure or ground state is in some doubt; see the notes after the results.", "structure": {"cell": {"a": 3.981, "c": 33.458}, "sites": [["In", "2a", 0, 0, 0], ["In", "2a", 0, 0, 0.0834], ["In", "2b", "1/3", "2/3", 0.2467], ["In", "2b", "1/3", "2/3", 0.3299], ["Se", "2a", 0, 0, 0.2083], ["Se", "2a", 0, 0, 0.3684], ["Se", "2b", "1/3", "2/3", 0.9615], ["S", "2b", "1/3", "2/3", 0.1164]], "relaxed_in": "r²SCAN+rVV10", "starting_structure": "a calculated one, made by putting other elements into a structure from the Materials Project or the Crystallography Open Database and relaxing it with the learned potential PET-OMat"}, "values": {"binding_energy_from_the_valence_band_top_eV": 161.45, "binding_energy_shift_eV": 0.64, "initial_state_part_eV": 0.31, "screening_part_eV": 0.33, "counted_from": "the valence band's top", "reference_counted_from": "the Fermi level"}, "ground_state": {"method": "r²SCAN+rVV10", "program": "our DFT code", "energy_above_hull_meV_per_atom": 8, "magnetic_order": "none"}, "notes_on_the_results": {"notes": ["The remaining notes are on the crystal's structure and ground state.", "At its size, the gap in r²SCAN+rVV10 is typically 20 to 40% too narrow, by our tests, and can be under half the real one."]}, "run_times": {"this_property": ["Our DFT code, r²SCAN DFPT permittivity and Born charges with their ground state (16 atoms, 162 k-points, 162-point k-mesh for the density and further k-points of its own for the field's response): 72 s on 16 vCPUs (AMD EPYC).", "pydefect, image-charge correction: 2 s on 4 vCPUs (AMD EPYC).", "Its runs, timed or not, include those on its reference."]}}